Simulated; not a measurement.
{"material": "amorphous B₀.₆Ba₀.₄O₁.₁₁N₀.₁₂ on Si", "family": "amorphous insulators on silicon, germanium and other cubic channels", "design": {"channel": "Si", "host": "B", "guest": "Ba", "share": 0.4, "nitrogen": 0.1}, "what": "one periodic stack of amorphous B₀.₆Ba₀.₄O₁.₁₁N₀.₁₂ and Si(001), with two interfaces", "formula": "Ba23B35N9O78Si88", "method": "A stack is periodic, with two abrupt interfaces on Si(001), and has no native oxide, interlayer, hydrogen or fixed charge. The insulator has just enough extra anions to take the electrons of the faces' cut bonds. The insulator was melted and quenched between the faces by the learned potential PET-MAD, with every mass set to 25 u, under restraints that keep the channel whole, its back bonds free of anions, the anions apart and the film unpolarised. Then r²SCAN relaxed it for up to about eight steps at one k-point, with the channel's inner planes held, and lined up the two sides by the potentials at their atoms. The insulator's edges are medians over 6 cells of the glass alone, which PET-MAD quenched and r²SCAN relaxed. They are from PBE0 with 1/ε∞ of exact exchange, in one snapshot of PET-MAD's zero-point and 300 K vibrations. The channel's edges are HSE06's at r²SCAN's lattice, with the valence edge raised as spin–orbit coupling raises r²SCAN's. The code is our DFT code, but for the channel's lattice and spin–orbit shift and the glass's ε∞, which are VASP's.", "check_against_measurements": {"summary": "This method failed its check, against internal photoemission from one group on 12 channels and photoemission from seven groups on silicon. Between channels, a change in the insulator's conduction edge over the channel's valence edge was 0.68 eV off (root mean square), where 0.5 was allowed and predicting no change gives 0.70. A change of insulator was 0.69 eV off for electrons, against 0.64, and 0.87 for holes, against 0.92. Without silica, both were about twice as far off as predicting no change. Against internal photoemission, the conduction edges of insulators other than silica lay 0.5 eV too low on silicon, on average, and 0.5 eV too high on germanium. Barriers for holes were 0.7 eV too high on average, and Al₂O₃'s and HfO₂'s on silicon 0.9 to 2.3 eV too high. Nine of the alloy channels weren't compared, SiGe among them. The channel's gap, which the barrier for electrons subtracts, is unchecked, as are the density, the permittivity and the bonds.", "properties": {}}, "caveats": ["The potential feels no long-range field, and it sets where the ions near the interface end up, and so the interface's dipole. Melting eight pairs again in r²SCAN moved their mean barriers by up to 0.7 eV, and the standard errors leave that out.", "A stack has a gap if r²SCAN gives it over 0.3 eV at its one k-point. The others are averaged in, and the mean is unsound if they are the majority.", "By our own rule, a cell is partly crystallised if its cations' strongest Bragg peak is over half a perfect crystal's. Glassy ones have 0.15 to 0.4 of it, and some lie between.", "The hybrid's gaps of these glasses can miss those of real films by about 2 eV either way. Silica's is 9.9 eV against a measured 8.9 (Afanas'ev and Stesmans, 2000)."], "this_stack": {"electron_barrier_ev": 1.628, "hole_barrier_ev": 3.766, "r2scan_gap_at_one_k_point_ev": 1.158}, "mean_of_all_stacks": {"electron_barrier_ev": 1.797, "hole_barrier_ev": 3.6, "percent_with_a_gap": 90.0}, "partly_crystallised": false, "strongest_bragg_peak_of_the_cations": 0.155, "mean_atom_of_the_channel_faces": {"bonds_to_insulator_anions": 1.938, "bonds_to_insulator_cations": 0.0, "bonds_along_the_face": 0.0, "share_with_under_four_bonds": 0.062}, "largest_force_left_ev_angstrom": 0.304, "quench_ps": 14.1, "structure_from_learned_potential": {"lattice_angstrom": [[10.88, 0.0, 0.0], [0.0, 10.88, 0.0], [0.0, 0.0, 37.878]], "sites_fractional": [["Si", 0.042, 0.0457, 0.3613], ["Si", 0.2497, 0.2517, 0.3535], ["Si", 0.9948, 0.4917, 0.3545], ["Si", 0.2718, 0.7751, 0.3611], ["Si", 0.4777, 0.9909, 0.3584], ["Si", 0.7465, 0.2561, 0.3595], ["Si", 0.448, 0.4561, 0.363], ["Si", 0.7469, 0.7523, 0.3604], ["Si", 0.1245, 0.3758, 0.3191], ["Si", 0.3727, 0.1227, 0.3198], ["Si", 0.1261, 0.8824, 0.326], ["Si", 0.3713, 0.6209, 0.3267], ["Si", 0.6125, 0.3769, 0.3252], ["Si", 0.8814, 0.1306, 0.3255], ["Si", 0.625, 0.8801, 0.3245], ["Si", 0.8682, 0.6261, 0.3231], ["Si", 0.9972, 0.25, 0.2861], ["Si", 0.2474, 0.9965, 0.2862], ["Si", 0.0007, 0.7524, 0.2891], ["Si", 0.2518, 0.5049, 0.2869], ["Si", 0.5011, 0.2489, 0.2867], ["Si", 0.753, 0.0029, 0.2888], ["Si", 0.5001, 0.7478, 0.2893], ["Si", 0.7444, 0.4977, 0.288], ["Si", 0.125, 0.125, 0.2513], ["Si", 0.375, 0.375, 0.2513], ["Si", 0.125, 0.625, 0.2513], ["Si", 0.375, 0.875, 0.2513], ["Si", 0.625, 0.125, 0.2513], ["Si", 0.875, 0.375, 0.2513], ["Si", 0.625, 0.625, 0.2513], ["Si", 0.875, 0.875, 0.2513], ["Si", 0.0, 0.0, 0.2154], ["Si", 0.25, 0.25, 0.2154], ["Si", 0.0, 0.5, 0.2154], ["Si", 0.25, 0.75, 0.2154], ["Si", 0.5, 0.0, 0.2154], ["Si", 0.75, 0.25, 0.2154], ["Si", 0.5, 0.5, 0.2154], ["Si", 0.75, 0.75, 0.2154], ["Si", 0.125, 0.375, 0.1795], ["Si", 0.375, 0.125, 0.1795], ["Si", 0.125, 0.875, 0.1795], ["Si", 0.375, 0.625, 0.1795], ["Si", 0.625, 0.375, 0.1795], ["Si", 0.875, 0.125, 0.1795], ["Si", 0.625, 0.875, 0.1795], ["Si", 0.875, 0.625, 0.1795], ["Si", 0.0, 0.25, 0.1436], ["Si", 0.25, 0.0, 0.1436], ["Si", 0.0, 0.75, 0.1436], ["Si", 0.25, 0.5, 0.1436], ["Si", 0.5, 0.25, 0.1436], ["Si", 0.75, 0.0, 0.1436], ["Si", 0.5, 0.75, 0.1436], ["Si", 0.75, 0.5, 0.1436], ["Si", 0.125, 0.125, 0.1077], ["Si", 0.375, 0.375, 0.1077], ["Si", 0.125, 0.625, 0.1077], ["Si", 0.375, 0.875, 0.1077], ["Si", 0.625, 0.125, 0.1077], ["Si", 0.875, 0.375, 0.1077], ["Si", 0.625, 0.625, 0.1077], ["Si", 0.875, 0.875, 0.1077], ["Si", 0.0035, 0.9957, 0.0696], ["Si", 0.2484, 0.2473, 0.0701], ["Si", 0.001, 0.4981, 0.0712], ["Si", 0.2453, 0.7566, 0.0727], ["Si", 0.5025, 0.9982, 0.0711], ["Si", 0.7471, 0.2526, 0.0744], ["Si", 0.4981, 0.5016, 0.0724], ["Si", 0.7568, 0.7478, 0.07], ["Si", 0.1179, 0.3691, 0.0339], ["Si", 0.3737, 0.1193, 0.0344], ["Si", 0.1299, 0.8683, 0.0309], ["Si", 0.3712, 0.6314, 0.0395], ["Si", 0.6237, 0.3742, 0.0382], ["Si", 0.8672, 0.1272, 0.0397], ["Si", 0.6356, 0.8772, 0.0346], ["Si", 0.8884, 0.6264, 0.0328], ["Si", 0.9573, 0.2655, 0.0007], ["Si", 0.2781, 0.9742, 0.995], ["Si", 0.0427, 0.7125, 0.9914], ["Si", 0.2399, 0.514, 0.0045], ["Si", 0.5254, 0.2265, 0.0026], ["Si", 0.7404, 0.0264, 0.9989], ["Si", 0.4883, 0.7647, 0.0037], ["Si", 0.7656, 0.4816, 0.0039], ["B", 0.1696, 0.7034, 0.6918], ["O", 0.1147, 0.575, 0.8531], ["O", 0.6975, 0.5437, 0.9692], ["O", 0.5837, 0.9008, 0.5677], ["Ba", 0.4123, 0.9085, 0.4435], ["B", 0.0719, 0.5574, 0.419], ["O", 0.5136, 0.9393, 0.7163], ["O", 0.5405, 0.4416, 0.6933], ["B", 0.9994, 0.0875, 0.6341], ["O", 0.4644, 0.5605, 0.8271], ["B", 0.8465, 0.3079, 0.847], ["O", 0.6805, 0.0809, 0.8887], ["B", 0.5851, 0.9147, 0.6913], ["O", 0.3547, 0.4362, 0.987], ["O", 0.9728, 0.4772, 0.7287], ["O", 0.938, 0.7418, 0.6392], ["Ba", 0.9376, 0.9868, 0.8236], ["O", 0.485, 0.3521, 0.8257], ["O", 0.2373, 0.743, 0.4021], ["O", 0.0901, 0.1412, 0.7292], ["B", 0.9485, 0.3687, 0.4158], ["Ba", 0.8437, 0.4936, 0.9096], ["B", 0.6263, 0.3956, 0.6754], ["B", 0.026, 0.0568, 0.7513], ["Ba", 0.6185, 0.1381, 0.521], ["O", 0.6189, 0.3732, 0.5534], ["O", 0.2381, 0.0103, 0.9561], ["O", 0.655, 0.658, 0.3807], ["O", 0.1848, 0.2331, 0.5024], ["O", 0.5086, 0.2018, 0.8679], ["O", 0.6625, 0.8841, 0.6678], ["O", 0.6099, 0.6015, 0.915], ["O", 0.2845, 0.3154, 0.9388], ["O", 0.7179, 0.7328, 0.7515], ["O", 0.4869, 0.46, 0.7699], ["B", 0.4703, 0.8772, 0.5691], ["O", 0.3876, 0.8658, 0.9884], ["O", 0.406, 0.2491, 0.5015], ["B", 0.6644, 0.4818, 0.5389], ["O", 0.1465, 0.1513, 0.373], ["Ba", 0.4882, 0.2542, 0.4308], ["O", 0.7105, 0.232, 0.4652], ["O", 0.0356, 0.7535, 0.8256], ["O", 0.487, 0.9879, 0.8816], ["N", 0.6228, 0.9384, 0.4782], ["O", 0.9853, 0.9932, 0.3987], ["B", 0.4371, 0.6877, 0.8223], ["O", 0.1255, 0.0309, 0.7755], ["N", 0.0751, 0.6708, 0.7115], ["Ba", 0.1527, 0.1797, 0.5707], ["Ba", 0.7161, 0.7093, 0.4956], ["B", 0.1007, 0.8904, 0.8829], ["O", 0.0657, 0.0027, 0.6147], ["O", 0.5428, 0.7045, 0.9665], ["O", 0.3035, 0.1495, 0.7541], ["O", 0.0291, 0.4475, 0.4329], ["O", 0.9443, 0.2323, 0.5417], ["B", 0.5542, 0.0888, 0.8796], ["O", 0.1578, 0.9814, 0.866], ["Ba", 0.3913, 0.448, 0.5356], ["Ba", 0.3524, 0.9551, 0.8168], ["N", 0.161, 0.4449, 0.5637], ["B", 0.72, 0.9487, 0.4581], ["N", 0.0151, 0.5605, 0.609], ["O", 0.791, 0.1122, 0.5689], ["O", 0.109, 0.6407, 0.4431], ["Ba", 0.9758, 0.5447, 0.7937], ["O", 0.0688, 0.5776, 0.3837], ["Ba", 0.8196, 0.3472, 0.5913], ["B", 0.6148, 0.6158, 0.95], ["B", 0.1384, 0.49, 0.8802], ["O", 0.1749, 0.8453, 0.455], ["O", 0.8401, 0.8379, 0.3838], ["B", 0.2971, 0.1964, 0.4891], ["O", 0.6195, 0.6262, 0.4425], ["N", 0.8159, 0.009, 0.9612], ["O", 0.412, 0.7352, 0.7899], ["B", 0.0908, 0.5002, 0.5873], ["Ba", 0.8866, 0.8526, 0.6992], ["N", 0.7163, 0.2437, 0.4009], ["B", 0.0956, 0.7017, 0.8523], ["Ba", 0.802, 0.9193, 0.6049], ["O", 0.5154, 0.1407, 0.8071], ["O", 0.6252, 0.1228, 0.992], ["O", 0.8655, 0.4294, 0.8416], ["O", 0.5089, 0.0497, 0.3957], ["Ba", 0.0544, 0.0466, 0.4713], ["O", 0.9004, 0.2807, 0.437], ["O", 0.3557, 0.8587, 0.5705], ["O", 0.9146, 0.0143, 0.7516], ["Ba", 0.0017, 0.412, 0.5058], ["B", 0.8806, 0.1074, 0.9479], ["B", 0.7663, 0.1733, 0.8923], ["O", 0.9203, 0.3891, 0.3808], ["O", 0.7896, 0.4981, 0.5335], ["B", 0.9471, 0.8029, 0.9225], ["B", 0.1709, 0.7505, 0.4337], ["B", 0.8788, 0.925, 0.4082], ["O", 0.3046, 0.1082, 0.4631], ["O", 0.4406, 0.7573, 0.852], ["B", 0.9983, 0.5631, 0.7044], ["N", 0.3465, 0.3464, 0.3759], ["O", 0.7559, 0.2845, 0.8754], ["B", 0.8983, 0.1149, 0.5488], ["B", 0.1909, 0.1153, 0.7526], ["O", 0.2914, 0.5992, 0.9259], ["O", 0.8676, 0.1583, 0.9136], ["O", 0.7134, 0.3419, 0.6597], ["O", 0.191, 0.3848, 0.8734], ["Ba", 0.1592, 0.7957, 0.6082], ["O", 0.9616, 0.0139, 0.5383], ["Ba", 0.4729, 0.6585, 0.7308], ["O", 0.9986, 0.9067, 0.904], ["N", 0.1452, 0.5993, 0.9761], ["O", 0.9454, 0.5475, 0.6704], ["B", 0.1795, 0.575, 0.9378], ["O", 0.0126, 0.2127, 0.6274], ["O", 0.5818, 0.5747, 0.5308], ["O", 0.5143, 0.505, 0.4], ["O", 0.862, 0.3778, 0.9864], ["O", 0.8628, 0.7335, 0.907], ["N", 0.8291, 0.9468, 0.4413], ["O", 0.4796, 0.2814, 0.9645], ["B", 0.5058, 0.2276, 0.8316], ["B", 0.9654, 0.6194, 0.639], ["O", 0.995, 0.7794, 0.9557], ["Ba", 0.9386, 0.2813, 0.688], ["O", 0.8999, 0.209, 0.833], ["B", 0.725, 0.7804, 0.7818], ["B", 0.7703, 0.2459, 0.435], ["B", 0.4785, 0.4592, 0.8049], ["Ba", 0.1398, 0.1761, 0.9096], ["Ba", 0.3496, 0.8254, 0.9175], ["Ba", 0.6601, 0.8133, 0.8804], ["Ba", 0.5062, 0.2359, 0.7453], ["B", 0.599, 0.5985, 0.4093], ["O", 0.0914, 0.5234, 0.9148], ["O", 0.2614, 0.7365, 0.6735], ["O", 0.382, 0.8761, 0.3679], ["O", 0.739, 0.8251, 0.8123], ["O", 0.144, 0.7683, 0.8807], ["O", 0.9763, 0.1799, 0.9651], ["B", 0.3649, 0.3402, 0.9632], ["O", 0.9136, 0.0483, 0.6588], ["Ba", 0.4279, 0.4395, 0.8911]]}, "structure_after_r2scan": {"lattice_angstrom": [[10.88, 0.0, 0.0], [0.0, 10.88, 0.0], [0.0, 0.0, 37.878]], "sites_fractional": [["Si", 0.0448, 0.0441, 0.361], ["Si", 0.2508, 0.2494, 0.3532], ["Si", 0.9979, 0.4903, 0.3549], ["Si", 0.2761, 0.773, 0.3603], ["Si", 0.4822, 0.9865, 0.3581], ["Si", 0.7473, 0.254, 0.3587], ["Si", 0.4484, 0.4533, 0.3619], ["Si", 0.7494, 0.7512, 0.3603], ["Si", 0.1254, 0.3745, 0.3191], ["Si", 0.3749, 0.1199, 0.3204], ["Si", 0.1285, 0.8812, 0.3263], ["Si", 0.3715, 0.6183, 0.3262], ["Si", 0.6128, 0.3748, 0.3251], ["Si", 0.8828, 0.1288, 0.3258], ["Si", 0.6272, 0.8769, 0.3241], ["Si", 0.8704, 0.6247, 0.3237], ["Si", 0.9971, 0.2497, 0.286], ["Si", 0.2486, 0.9964, 0.2862], ["Si", 0.0014, 0.7522, 0.2891], ["Si", 0.2513, 0.504, 0.2864], ["Si", 0.5005, 0.2477, 0.2865], ["Si", 0.7539, 0.0017, 0.2885], ["Si", 0.5, 0.7466, 0.2888], ["Si", 0.745, 0.4974, 0.2881], ["Si", 0.125, 0.125, 0.2513], ["Si", 0.375, 0.375, 0.2513], ["Si", 0.125, 0.625, 0.2513], ["Si", 0.375, 0.875, 0.2513], ["Si", 0.625, 0.125, 0.2513], ["Si", 0.875, 0.375, 0.2513], ["Si", 0.625, 0.625, 0.2513], ["Si", 0.875, 0.875, 0.2513], ["Si", 0.0, 0.0, 0.2154], ["Si", 0.25, 0.25, 0.2154], ["Si", 0.0, 0.5, 0.2154], ["Si", 0.25, 0.75, 0.2154], ["Si", 0.5, 0.0, 0.2154], ["Si", 0.75, 0.25, 0.2154], ["Si", 0.5, 0.5, 0.2154], ["Si", 0.75, 0.75, 0.2154], ["Si", 0.125, 0.375, 0.1795], ["Si", 0.375, 0.125, 0.1795], ["Si", 0.125, 0.875, 0.1795], ["Si", 0.375, 0.625, 0.1795], ["Si", 0.625, 0.375, 0.1795], ["Si", 0.875, 0.125, 0.1795], ["Si", 0.625, 0.875, 0.1795], ["Si", 0.875, 0.625, 0.1795], ["Si", 0.0, 0.25, 0.1436], ["Si", 0.25, 0.0, 0.1436], ["Si", 0.0, 0.75, 0.1436], ["Si", 0.25, 0.5, 0.1436], ["Si", 0.5, 0.25, 0.1436], ["Si", 0.75, 0.0, 0.1436], ["Si", 0.5, 0.75, 0.1436], ["Si", 0.75, 0.5, 0.1436], ["Si", 0.125, 0.125, 0.1077], ["Si", 0.375, 0.375, 0.1077], ["Si", 0.125, 0.625, 0.1077], ["Si", 0.375, 0.875, 0.1077], ["Si", 0.625, 0.125, 0.1077], ["Si", 0.875, 0.375, 0.1077], ["Si", 0.625, 0.625, 0.1077], ["Si", 0.875, 0.875, 0.1077], ["Si", 0.003, 0.9964, 0.0699], ["Si", 0.2467, 0.2489, 0.0702], ["Si", 0.9998, 0.4989, 0.0707], ["Si", 0.2464, 0.7556, 0.0726], ["Si", 0.5025, 0.9983, 0.0711], ["Si", 0.7477, 0.2519, 0.0743], ["Si", 0.4972, 0.5022, 0.0725], ["Si", 0.7555, 0.7488, 0.0701], ["Si", 0.1155, 0.3688, 0.033], ["Si", 0.3732, 0.1216, 0.0349], ["Si", 0.129, 0.8696, 0.0314], ["Si", 0.3706, 0.6298, 0.0385], ["Si", 0.6217, 0.3737, 0.0386], ["Si", 0.8665, 0.1257, 0.0391], ["Si", 0.6349, 0.8774, 0.0341], ["Si", 0.8856, 0.6284, 0.0323], ["Si", 0.9508, 0.2674, 0.0001], ["Si", 0.2764, 0.9777, 0.9964], ["Si", 0.0414, 0.7163, 0.9922], ["Si", 0.2375, 0.5139, 0.0036], ["Si", 0.5252, 0.2265, 0.0031], ["Si", 0.7388, 0.0269, 0.9982], ["Si", 0.4847, 0.7673, 0.0036], ["Si", 0.7606, 0.4834, 0.0047], ["B", 0.1627, 0.6721, 0.7066], ["O", 0.0968, 0.5845, 0.8525], ["O", 0.6888, 0.5462, 0.9704], ["O", 0.5898, 0.9194, 0.5805], ["Ba", 0.4445, 0.8825, 0.4439], ["B", 0.0945, 0.5381, 0.4186], ["O", 0.5381, 0.0106, 0.7122], ["O", 0.5693, 0.4454, 0.6937], ["B", 0.0038, 0.0599, 0.6354], ["O", 0.4725, 0.5711, 0.8241], ["B", 0.8262, 0.323, 0.8449], ["O", 0.6642, 0.0929, 0.8911], ["B", 0.5927, 0.9319, 0.6937], ["O", 0.3467, 0.4355, 0.9841], ["O", 0.9383, 0.4456, 0.7284], ["O", 0.9605, 0.7162, 0.6452], ["Ba", 0.9285, 0.0086, 0.8213], ["O", 0.4912, 0.3629, 0.8245], ["O", 0.2443, 0.7372, 0.4012], ["O", 0.1208, 0.1284, 0.7268], ["B", 0.9568, 0.3609, 0.4154], ["Ba", 0.8359, 0.4988, 0.9112], ["B", 0.6488, 0.3923, 0.6751], ["B", 0.042, 0.053, 0.7479], ["Ba", 0.6379, 0.1255, 0.521], ["O", 0.6475, 0.3584, 0.5549], ["O", 0.2353, 0.0173, 0.9574], ["O", 0.6638, 0.6562, 0.383], ["O", 0.2021, 0.2021, 0.5043], ["O", 0.4965, 0.2142, 0.8678], ["O", 0.6479, 0.847, 0.6771], ["O", 0.6082, 0.6043, 0.9153], ["O", 0.3015, 0.3224, 0.9322], ["O", 0.7231, 0.7476, 0.7577], ["O", 0.4841, 0.4632, 0.7678], ["B", 0.4751, 0.9113, 0.5826], ["O", 0.3849, 0.8691, 0.9883], ["O", 0.421, 0.2348, 0.5053], ["B", 0.6944, 0.461, 0.5373], ["O", 0.1479, 0.1504, 0.3732], ["Ba", 0.4901, 0.2425, 0.4296], ["O", 0.7106, 0.2245, 0.4645], ["O", 0.0028, 0.7573, 0.8255], ["O", 0.4701, 0.0025, 0.8836], ["N", 0.6555, 0.9112, 0.4843], ["O", 0.9919, 0.9894, 0.399], ["B", 0.4494, 0.7002, 0.8214], ["O", 0.1279, 0.024, 0.7753], ["N", 0.0561, 0.6355, 0.7195], ["Ba", 0.1737, 0.1475, 0.5727], ["Ba", 0.7346, 0.6712, 0.4841], ["B", 0.0875, 0.9016, 0.8808], ["O", 0.0752, 0.9755, 0.6174], ["O", 0.5375, 0.7105, 0.9654], ["O", 0.319, 0.133, 0.7606], ["O", 0.0533, 0.4253, 0.4313], ["O", 0.9675, 0.2058, 0.5411], ["B", 0.5391, 0.1025, 0.8813], ["O", 0.139, 0.9961, 0.8637], ["Ba", 0.4186, 0.4298, 0.5396], ["Ba", 0.3602, 0.9658, 0.8191], ["N", 0.1816, 0.4084, 0.5677], ["B", 0.7506, 0.926, 0.4635], ["N", 0.0679, 0.561, 0.6119], ["O", 0.8109, 0.0949, 0.5699], ["O", 0.1429, 0.6134, 0.4435], ["Ba", 0.966, 0.535, 0.7935], ["O", 0.0738, 0.5724, 0.3848], ["Ba", 0.85, 0.3281, 0.5912], ["B", 0.6094, 0.6187, 0.9504], ["B", 0.1234, 0.4988, 0.8794], ["O", 0.2053, 0.8166, 0.4588], ["O", 0.8402, 0.8392, 0.3839], ["B", 0.3184, 0.1723, 0.4922], ["O", 0.5655, 0.6641, 0.4394], ["N", 0.8084, 0.011, 0.9591], ["O", 0.4334, 0.7536, 0.7892], ["B", 0.1269, 0.4802, 0.5909], ["Ba", 0.8821, 0.8334, 0.7009], ["N", 0.7182, 0.2439, 0.4003], ["B", 0.0731, 0.7107, 0.8509], ["Ba", 0.8375, 0.8872, 0.5968], ["O", 0.5326, 0.1511, 0.8082], ["O", 0.6238, 0.123, 0.9917], ["O", 0.8408, 0.4464, 0.8423], ["O", 0.5174, 0.0404, 0.3959], ["Ba", 0.0815, 0.0142, 0.4723], ["O", 0.9, 0.2822, 0.4376], ["O", 0.359, 0.9061, 0.5846], ["O", 0.9264, 0.0248, 0.745], ["Ba", 0.0332, 0.3843, 0.5055], ["B", 0.8737, 0.1091, 0.9461], ["B", 0.7565, 0.1797, 0.8921], ["O", 0.9231, 0.3886, 0.3814], ["O", 0.8197, 0.475, 0.5318], ["B", 0.9458, 0.8108, 0.9244], ["B", 0.1957, 0.7291, 0.435], ["B", 0.89, 0.9165, 0.4092], ["O", 0.3343, 0.0835, 0.467], ["O", 0.4457, 0.7623, 0.8524], ["B", 0.9868, 0.5283, 0.7063], ["N", 0.348, 0.3438, 0.3755], ["O", 0.7467, 0.2892, 0.8747], ["B", 0.9174, 0.0922, 0.5496], ["B", 0.2072, 0.1026, 0.7543], ["O", 0.2803, 0.61, 0.924], ["O", 0.8624, 0.1582, 0.9109], ["O", 0.7275, 0.3312, 0.6581], ["O", 0.1721, 0.3926, 0.8715], ["Ba", 0.1901, 0.7826, 0.623], ["O", 0.9766, 0.9859, 0.5411], ["Ba", 0.4924, 0.6589, 0.7308], ["O", 0.9915, 0.9138, 0.9042], ["N", 0.1414, 0.602, 0.9759], ["O", 0.9724, 0.5105, 0.6695], ["B", 0.1707, 0.5826, 0.9373], ["O", 0.0203, 0.1846, 0.6299], ["O", 0.6115, 0.5503, 0.5262], ["O", 0.5116, 0.5079, 0.3987], ["O", 0.8557, 0.38, 0.9861], ["O", 0.8592, 0.7388, 0.9109], ["N", 0.8563, 0.9233, 0.4448], ["O", 0.4804, 0.281, 0.9649], ["B", 0.5109, 0.239, 0.8317], ["B", 0.9977, 0.5968, 0.6418], ["O", 0.0038, 0.7913, 0.9563], ["Ba", 0.9355, 0.2428, 0.6902], ["O", 0.8755, 0.2321, 0.8258], ["B", 0.7175, 0.8025, 0.7872], ["B", 0.7713, 0.2435, 0.4344], ["B", 0.4826, 0.4676, 0.8029], ["Ba", 0.1414, 0.183, 0.9117], ["Ba", 0.3347, 0.8351, 0.9186], ["Ba", 0.6594, 0.8307, 0.8875], ["Ba", 0.5181, 0.2342, 0.746], ["B", 0.5791, 0.6121, 0.4078], ["O", 0.0815, 0.5312, 0.9145], ["O", 0.2635, 0.711, 0.6937], ["O", 0.3874, 0.8714, 0.3676], ["O", 0.72, 0.8593, 0.8161], ["O", 0.1333, 0.7815, 0.8764], ["O", 0.9668, 0.1858, 0.9631], ["B", 0.3698, 0.3425, 0.9602], ["O", 0.9111, 0.0179, 0.6576], ["Ba", 0.4205, 0.4622, 0.8879]]}, "definitions": "The barrier for holes is the channel's valence edge less the insulator's, and that for electrons is the insulator's conduction edge less the channel's. By our own rule, the glass's valence edge passes over one filled level for every 20 anions, which in oxides usually puts it 0.2 to 0.7 eV under the highest, and with nitrogen can put it further. Its conduction edge passes over up to as many empty levels that are spread over fewer than ten atoms.", "run_times": ["r²SCAN and HSE06 on the channel's crystal in our DFT code (8 atoms): 26 s on 16 vCPUs (Intel Xeon).", "melt, quench and vibrations of the glass with PET-MAD, 6 runs (112 atoms): 2,874 to 3,070 s each on 4 vCPUs (AMD EPYC).", "r²SCAN relaxation of the glass in our DFT code, 6 runs (112 atoms): 888 to 1,437 s each on 16 vCPUs (Intel Xeon).", "levels of the glass in our DFT code, once with HSE06 and twice with dielectric-dependent PBE0, 6 runs (112 atoms): 399 to 1,462 s each on 16 vCPUs (Intel Xeon).", "melt and quench of the insulator on the channel with PET-MAD, 10 runs (233 atoms): 581 to 1,545 s each on 16 vCPUs (AMD EPYC, Intel Xeon).", "r²SCAN relaxation of the stack in our DFT code, 10 runs (233 atoms): 150 to 557 s each on 16 vCPUs (AMD EPYC, Intel Xeon)."]}